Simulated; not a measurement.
{"what": "Modifying a surface, as before an etch: added N, on bare Ag(111)", "coverage": "1 N atom in the cell, which is 1.2 per nm², or 1/12 for each (1×1) cell of the unreconstructed face", "series": "The coverage changes, through 1, 3, 4, 6, 9 and 12 in the cell.", "method": "Plane-wave PAW DFT in our DFT code, with a smooth cutoff centred on 570 eV, a shifted 4×4 mesh, a dipole correction, and Gaussian smearing of 0.2 eV, extrapolated to zero. Slabs and gases were relaxed in r²SCAN+rVV10. RPBE and rev-vdW-DF2 are single points on the r²SCAN+rVV10 structures and lattice, and of those only rev-vdW-DF2 has dispersion. The cell keeps the untreated lattice, so a modified layer can be strained. Energies have no zero-point, thermal or spin–orbit terms, and none is a barrier. Each slab's energy had a search for lower electronic states, spin-polarised ones included. Each gas is the lowest of a few shapes, in each functional's own lowest spin, which needn't be the measured ground state.", "starting_surface": "Ag₆₀, over 86.3 Å². The slab was cut from the bulk crystal, with 5 atomic layers. The lowest 2 are held at the bulk's places.", "search": "Basin hopping with short anneals, on the learned potentials PET-MAD-XS and PET-MAD-S (1.6), which have no spin, tried 5,971 structures, with the added atoms on the surface, in its bonds and beneath it. The lowest structures with other added elements were also tried here, first on a learned potential. The surface's own atoms could move, but none was added or lost. A structure didn't count if a molecule had come off, if two like added atoms had bonded, if one lay among the held atoms, or if it stood over 6 Å above the starting top. DFT calculated 10 of them and relaxed 5, with PET-MAD-S choosing the optimiser's steps. DFT ranked them without spin, apart from the few that had a search for lower states. The lowest in this cell needn't be the real surface's form, nor one that it can reach.", "known_errors": "This kind's check against measurements passed for structures, and missed for energies and levels. In r²SCAN+rVV10, 25 bond lengths of adatoms on metals, Si and Ge were off by a mean 1.3% (0.03 Å), and the commonest site was right in all 30 layers, though for I on Ni(100) the lowest structure was a rebuilt one, and not the measured overlayer. It overbound H, O, Cl and I on metals by a mean 12% of the bond to the free atom (0.41 eV in 14 cases, against a mark of 8%), and by 28% in the four with a halogen. On those 14, rev-vdW-DF2 erred by 12% and RPBE by 5%. They take the lowest calculated coverage, which can be below the measured one. In r²SCAN+rVV10, eight changes of a work function, ionisation energy or electron affinity were off by a mean 38% (0.51 eV, against a mark of 25%), and 11 of 12 measured signs were right. The largest error was 87% (2.6 eV), for O on diamond, where the search found a rebuilt layer that the real surface needn't have. Against nine measured enthalpies of reactions among main-group gases, the bare electronic energies were off by a mean 2% (0.16 eV) in r²SCAN+rVV10, 8% in RPBE, 5% in rev-vdW-DF2 and 2% in HSE06. Against four of tungsten's fluorides, which also lack spin–orbit coupling, r²SCAN+rVV10 overbound by a mean 7% (0.9 eV). Removal energies haven't been checked against measurements, and aren't etch rates. They can jump by several eV between coverages, with how well the hole heals. Of about 1,600 whose remaining atoms another calculation also reached, a fifth were over 10% lower with the rest in its lowest known form. RPBE's removal energies can be far below the others'. In one test each on Si, TiN and HfO₂, relaxing the slabs in RPBE at its own volume raised them by 1, 5 and 19% (up to 0.65 eV), which closed under a fifth of that difference. A second search, twice as hard and from another seed, ended over 0.05 eV a cell above or below the first in 3 of 78 plain overlayers, and in 33 of 76 rebuilt layers. Those 33 differed by a median 3% of the mean reaction energy (0.04 eV), and four by over 10%. On the same structures and one k-point, VASP differed from our DFT code by a mean 0.7% in both 173 reaction energies (0.01 eV) and 100 removal energies (0.03 eV). ", "lowest_structure_in_r²SCAN+rVV10": "The added atoms lie on the surface, and break none of its back bonds.", "reaction_energies_eV (negative is downhill)": [{"reaction": "1/2 N₂(g) → N(surface)", "mean_from_the_starting_surface": {"r²SCAN+rVV10": 2.88, "RPBE": 3.32, "rev-vdW-DF2": 2.87}, "methods_on_its_sign": "they agree"}, {"reaction": "N(g) → N(surface)", "mean_from_the_starting_surface": {"r²SCAN+rVV10": -1.91, "RPBE": -1.73, "rev-vdW-DF2": -2.28}, "methods_on_its_sign": "they agree"}, {"reaction": "NH₃(g) → N(surface) + 3/2 H₂(g)", "mean_from_the_starting_surface": {"r²SCAN+rVV10": 3.88, "RPBE": 4.13, "rev-vdW-DF2": 3.71}, "methods_on_its_sign": "they agree"}], "taking_off_an_atom": {"about": "The energy to take one atom of the surface into the gas, alone or with ligands from within 5 Å. PET-MAD-S ranked up to 12 unlike atoms that have enough within that reach, mostly with only their own and the nearest others, and DFT relaxed what the easiest of those left behind. That had no further search, so each value is an upper bound on its reaction's energy in this cell. A lone atom was taken from a modified site. Bonds and moves are net changes, since a like atom can drop into the hole. Only these products were tried.", "from_this_surface": [{"leaves_as": "Ag(g)", "its_unpaired_electrons_in_r²SCAN+rVV10": 1, "energy_eV": {"r²SCAN+rVV10": 3.65, "RPBE": 2.43, "rev-vdW-DF2": 3.25}, "methods_on_the_sign": "they agree", "bonds_cut": {"Ag–Ag": 9, "Ag–N": 1}, "net_bonds_gained_by_the_rest": {"Ag–N": 2}, "atoms_tried": 1, "largest_move_of_the_rest_Å": 1.8}], "from_the_starting_surface": [{"leaves_as": "Ag(g)", "its_unpaired_electrons_in_r²SCAN+rVV10": 1, "energy_eV": {"r²SCAN+rVV10": 3.88, "RPBE": 2.57, "rev-vdW-DF2": 3.41}, "methods_on_the_sign": "they agree", "bonds_cut": {"Ag–Ag": 9}, "atoms_tried": 1, "largest_move_of_the_rest_Å": 0.06}]}, "the_modified_layer": {"about": "All in r²SCAN+rVV10, as means over each group. For the surface's own atoms, two numbers are the values before and after the modification. Bonds are judged by distance. A back bond joins two of the starting surface's atoms, other than H and terminal groups, and counts as broken once it's 25% longer or another atom has gone into it. ICOHP (more negative for a stronger covalent bond, and not a bond energy) and the bond order ICOBI come from our DFT code's own, still provisional projection, and compare only between bonds of the same elements. Bader's charges are left out where their basins are in doubt. Löwdin's depend on the projection, and show only trends.", "added_atoms": [{"atoms": "1 N, bonded to 3 Ag, in an fcc hollow", "height_over_those_Å": 1.05, "Bader_charge_e": -0.82, "Löwdin_charge_e": -1.01, "N–Ag": {"length_Å": 2.071, "ICOHP_eV": -2.75, "ICOBI": 0.44}}], "lowest_and_highest_added_atom_over_the_starting_top_Å": [1.1, 1.1], "mean_distance_to_the_nearest_like_added_atom_Å": {"N": 9.99}, "the_surface's_atoms": [{"atoms": "3 Ag, bonded to 1 N of the added atoms", "rise_Å": 0.05, "Bader_charge_e": [-0.02, 0.17], "change_of_Löwdin_charge_e": 0.27, "back_bonds_an_atom": {"before": 9.0, "kept": 9.0}, "kept_back_bonds": {"to": "Ag", "length_Å": [2.881, 2.922], "ICOHP_eV": [-0.62, -0.53], "ICOBI": [0.099, 0.082]}}], "broken_back_bonds_in_the_cell": 0, "the_cell's_net_and_summed_absolute_moments_μB": {"after": [0.43, 0.5]}}, "levels_eV": {"work_function_before_and_after": {"r²SCAN+rVV10": [4.5, 4.85], "RPBE": [4.26, 4.61], "rev-vdW-DF2": [4.74, 5.08]}, "its_change": {"r²SCAN+rVV10": 0.35, "RPBE": 0.35, "rev-vdW-DF2": 0.34}}, "other_structures": {"others_that_r²SCAN+rVV10_relaxed_to_within_0.01_to_0.2_eV_a_cell": 3, "some_with_other_sites_or_bonds (which needn't be the next lowest)": [{"r²SCAN+rVV10_energy_above_this_one_eV_a_cell": 0.01, "added_atoms": "1 N bonded to 6 Ag, with at least one of those over 0.6 Å above it. Broken bonds of the surface's own: 0."}]}, "structure": {"about": "Relaxed in r²SCAN+rVV10, in Cartesian Å, and without its 36 deepest atoms.", "cell": [[9.985, 0.0, 0.0], [-4.993, 8.648, 0.0], [0.0, 0.0, 29.0]], "added": ["N 4.98 5.74 12.50"], "others": ["Ag -3.22 5.75 11.45", "Ag 4.09 7.29 11.45", "Ag 4.09 4.20 11.45", "Ag -3.34 8.63 11.38", "Ag 1.65 5.75 11.38", "Ag 6.64 2.86 11.38", "Ag 1.63 2.83 11.38", "Ag 4.13 1.39 11.38", "Ag -0.80 7.19 11.38", "Ag 9.12 1.46 11.38", "Ag -0.81 4.30 11.38", "Ag 6.63 0.01 11.38", "Ag 3.33 5.75 9.07", "Ag 5.81 4.32 9.07", "Ag 5.81 7.18 9.06", "Ag -1.68 5.75 9.06", "Ag 3.32 8.63 9.06", "Ag 3.32 2.86 9.06", "Ag 0.81 1.41 9.03", "Ag -1.68 8.62 9.03", "Ag 0.84 4.31 9.03", "Ag 5.81 1.44 9.03", "Ag 0.84 7.19 9.03", "Ag 8.30 2.88 9.03"]}, "second_code": {"method": "r²SCAN+rVV10 single points on the same structures, in our DFT code and in VASP (600 eV), in eV. Both use one k-point, so they compare the codes and aren't converged values.", "1/2 N₂(g) → N(surface)": {"our DFT code": 2.41, "VASP": 2.4}}, "run_times": ["r²SCAN+rVV10 relaxation of the starting surface in our DFT code, with other functionals' single points (60 atoms): 1,035 s on 16 vCPUs (AMD EPYC).", "r²SCAN+rVV10 relaxations of a gas in our DFT code, with other functionals' single points, 5 runs (1 to 4 atoms): 29 to 352 s each on 8 vCPUs (AMD EPYC, Intel Xeon).", "r²SCAN+rVV10 relaxations with the treatment undone, in our DFT code (60 atoms): 235 s on 32 vCPUs (AMD EPYC 9755).", "r²SCAN+rVV10 relaxations of the surfaces that products leave behind, in our DFT code, with other functionals' single points, 2 runs (59 to 60 atoms): 558 to 917 s each on 32 vCPUs (AMD EPYC).", "basin hopping on the learned potentials PET-MAD-XS and PET-MAD-S (1.6), 2 runs (61 atoms): 757 to 871 s each on 16 vCPUs (AMD EPYC).", "r²SCAN+rVV10 relaxations of a coverage's candidates in our DFT code, with other functionals' single points (61 atoms): 2,496 s on 32 vCPUs (AMD EPYC).", "relaxations with a learned potential, and not DFT (61 atoms): 1 s on one shared H100.", "single point with r²SCAN+rVV10 in our DFT code, 2 runs (60 to 61 atoms): 131 to 304 s each on 16 vCPUs (AMD EPYC, Intel Xeon Platinum 8375C)."]}